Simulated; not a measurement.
{"formula": "AgGa6", "space_group": "P4/mmm", "property": "orbital make-up of the electronic states", "method": {"name": "r²SCAN, with Löwdin's projections of the states", "program": "our DFT code", "known_error": "In our tests on 61 crystals, our DFT code and VASP agreed within 0.05 eV on a centre and 1 point on a share nine times in ten, but another choice of orbitals often changes a share by 10 to 60% of itself, and typically moves a centre by 0.1 eV, or by 0.3 for an early metal's d and 0.7 for a metal's p."}, "notes": ["Our DFT code projects the states on free atoms' orbitals, made orthogonal by Löwdin's method, and our own script averages over energy, so counts and shares are approximate.", "A shell's centre is the mean energy of the middle 80% of its filled states, over all its element's atoms, and its marks are the means around their 10% and 90% points. Its count includes its share of the bonds, so a formally empty shell has one too.", "Energies are from the Fermi level, and states are counted down to −12 eV, or −17 for Ga 4s and Ga 4p. A shell may have gaps between its marks, so its centre is a mean and needn't be a level. Weight in a distant band can pull a mark far out, and the centre too.", "Densities of states are of both spins, and are converged to about 5%, except beside narrow peaks and in dips. Those at the Fermi level are averaged over about 0.1 eV, so beside a steep edge they take in its tail.", "The rest of the states lies in shells that aren't named, such as most elements' outer s, or in no orbital, as between the atoms. Most metals' empty p shells aren't projected on, so their neighbours' counts and shares take in part of that weight."], "values": {"filled_shells": {"Ag 4d": {"electrons_per_atom": 9.7, "centre_eV": -5.55, "lower_mark_eV": -6.6, "upper_mark_eV": -4.0}, "Ga 4s": {"electrons_per_atom": 1.2, "centre_eV": -5.8, "lower_mark_eV": -10.2, "upper_mark_eV": -1.3}, "Ga 4p": {"electrons_per_atom": 1.9, "centre_eV": -4.23, "lower_mark_eV": -9.1, "upper_mark_eV": -0.7}}, "states_at_the_fermi_level_per_eV_per_atom": 0.33, "mean_states_per_eV_per_atom_in_ranges_from_the_fermi_level": {"−1.5 to 0 eV": 0.34, "−0.3 to 0 eV": 0.32, "0 to 0.3 eV": 0.34, "0 to 1.5 eV": 0.35}, "shares_at_the_fermi_level_percent": {"Ga 4p": 67, "Ga 4s": 25, "Ag 4d": 3, "the rest": 5}, "states_at_the_fermi_level_per_eV_per_atom_of_its_element": {"Ag 4d": 0.069, "Ga 4s": 0.097, "Ga 4p": 0.26}}, "structure": {"cell": {"a": 3.978, "c": 8.037}, "sites": [["Ag", "1a", 0, 0, 0], ["Ga", "1b", 0, 0, 0.5], ["Ga", "1c", 0.5, 0.5, 0], ["Ga", "4i", 0, 0.5, 0.2653]], "relaxed_in": "r²SCAN", "starting_structure": "a calculated one from the Alexandria database"}, "ground_state": {"method": "r²SCAN", "program": "our DFT code", "energy_above_hull_meV_per_atom": 111, "magnetic_order": "none"}, "notes_on_the_results": {"notes": ["Within 1.5 eV of the Fermi level the density of states, per eV and atom and averaged over about 0.1 eV, is highest (0.38) at the upper end of that range. Within 1.5 eV of the Fermi level it is lowest (0.31) at −0.30 eV."]}, "run_times": {"this_property": ["Our DFT code, r²SCAN single point with density of states (7 atoms, 405 k-points, 2,312-point k-mesh for the density of states): 32 s on 4 vCPUs (AMD EPYC)."]}}